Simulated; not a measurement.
{"formula": "WNiRh2", "space_group": "Pmmn", "property": "orbital make-up of the electronic states", "method": {"name": "r²SCAN, with Löwdin's projections of the states", "program": "our DFT code", "known_error": "In our tests on 61 crystals, our DFT code and VASP agreed within 0.05 eV on a centre and 1 point on a share nine times in ten, but another choice of orbitals often changes a share by 10 to 60% of itself, and typically moves a centre by 0.1 eV, or by 0.3 for an early metal's d and 0.7 for a metal's p."}, "notes": ["Our DFT code projects the states on free atoms' orbitals, made orthogonal by Löwdin's method, and our own script averages over energy, so counts and shares are approximate.", "A shell's centre is the mean energy of the middle 80% of its filled states, over all its element's atoms, and its marks are the means around their 10% and 90% points. Its count includes its share of the bonds, so a formally empty shell has one too.", "Energies are from the Fermi level, and states are counted down to −12 eV, or −17 for W 5d. A shell may have gaps between its marks, so its centre is a mean and needn't be a level. Weight in a distant band can pull a mark far out, and the centre too.", "Densities of states are of both spins, and are converged to about 5%, except beside narrow peaks and in dips. Those at the Fermi level are averaged over about 0.1 eV, so beside a steep edge they take in its tail.", "The rest of the states lies in shells that aren't named, such as most elements' outer s, or in no orbital, as between the atoms. Most metals' empty p shells aren't projected on, so their neighbours' counts and shares take in part of that weight.", "These states are calculated without spin–orbit coupling, which would split W 5d."], "values": {"filled_shells": {"W 5d": {"electrons_per_atom": 4.8, "centre_eV": -3.43, "lower_mark_eV": -5.7, "upper_mark_eV": -1.0}, "Ni 3d": {"electrons_per_atom": 8.8, "centre_eV": -2.02, "lower_mark_eV": -4.2, "upper_mark_eV": -0.6}, "Rh 4d": {"electrons_per_atom": 8.2, "centre_eV": -3.35, "lower_mark_eV": -5.6, "upper_mark_eV": -1.0}}, "states_at_the_fermi_level_per_eV_per_atom": 0.68, "mean_states_per_eV_per_atom_in_ranges_from_the_fermi_level": {"−1.5 to 0 eV": 1.16, "−0.3 to 0 eV": 0.71, "0 to 0.3 eV": 0.67, "0 to 1.5 eV": 0.63}, "shares_at_the_fermi_level_percent": {"Rh 4d": 40, "Ni 3d": 32, "W 5d": 19, "the rest": 9}, "states_at_the_fermi_level_per_eV_per_atom_of_its_element": {"W 5d": 0.51, "Ni 3d": 0.87, "Rh 4d": 0.55}}, "structure": {"origin_choice": 2, "cell": {"a": 4.248, "b": 5.41, "c": 4.64}, "sites": [["W", "2a", 0.25, 0.25, 0.1626], ["Ni", "2b", 0.25, 0.75, 0.166], ["Rh", "4e", 0.25, 0.0032, 0.6792]], "relaxed_in": "r²SCAN", "starting_structure": "a calculated one from the Alexandria database"}, "ground_state": {"method": "r²SCAN", "program": "our DFT code", "energy_above_hull_meV_per_atom": 0, "magnetic_order": "none"}, "notes_on_the_results": {"notes": ["Within 1.5 eV of the Fermi level the density of states, per eV and atom and averaged over about 0.1 eV, is highest (1.78) at −1.25 eV. Within 1.5 eV of the Fermi level it is lowest (0.43) at +0.50 eV."]}, "run_times": {"this_property": ["Our DFT code, r²SCAN single point with density of states (8 atoms, 504 k-points, 2,688-point k-mesh for the density of states): 25 s on 16 vCPUs (AMD EPYC)."]}}